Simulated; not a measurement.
{"formula": "LiSc2SbO6", "space_group": "R3", "property": "Mössbauer parameters", "of": {"nucleus": "121Sb"}, "method": {"name": "r²SCAN", "program": "dft", "known_error": "In our tests its isomer shifts missed 16 measured ones by 0.5 mm/s on average, and its quadrupole couplings missed 83 measured ones of various elements, three of them Sb's, by 10% in the median."}, "notes": ["The parameters are for atoms at rest. Velocities are for the γ ray of 37.13 keV. The coupling is eQVzz, for the ground level's tabulated quadrupole moment Q of −543 mb (Stone, IAEA, INDC(NDS)-0833, 2021).", "The isomer shift is against InSb, from the density at the nucleus by a straight line that is fitted to the measured shifts of 16 sites. In our tests that line put InSb itself at +0.47 mm/s, and not at zero. How well it ranks similar crystals hasn't been tested.", "Spin–orbit coupling is left out, which can move the gradients at and beside Sb. In our tests it moved some heavy elements' by next to nothing, and Bi's in Bi₂Se₃ by over half.", "The remaining notes are on the crystal's structure and ground state.", "The gap in r²SCAN is typically 20 to 30% too narrow, by our tests."], "structure": {"cell": {"a": 5.279, "c": 14.368}, "sites": [["Li", "3a", 0, 0, 0], ["Sc", "3a", 0, 0, 0.2277], ["Sc", "3a", 0, 0, 0.7328], ["Sb", "3a", 0, 0, 0.5299], ["O", "9b", 0.0024, 0.3533, 0.7974], ["O", "9b", 0.0493, 0.6766, 0.289]], "relaxed_in": "r²SCAN", "starting_structure": "a calculated one from the Alexandria database"}, "values": {"sites": {"Sb": {"isomer_shift_mm_per_s": 8.0, "quadrupole_coupling_mm_per_s": -0.51, "Vzz_1e21_V_per_m2": 1.16, "asymmetry": 0, "Vzz_axis": "along c"}}}, "ground_state": {"method": "r²SCAN", "program": "dft", "energy_above_hull_meV_per_atom": 42, "magnetic_order": "none"}, "notes_on_the_results": {"notes": ["By Löwdin's projections, Sb's valence shell holds 0.98 s and 1.80 p electrons, of which the p orbital along the axis of Vzz holds 0.60 electrons, and the two across it 0.60 each on average. These counts move charge from anions to cations, so they compare only between sites with like neighbours, and to about 0.03 electron. In our tests an imbalance of under 0.2 electron followed the gradient poorly. In a few test crystals an s electron was worth about −19 mm/s of shift, and a p electron +1."]}, "run_times": {"this_property": ["r²SCAN single point with electric field gradients (10 atoms, 7×7×7 k-mesh): 17 s on 4 vCPUs (Intel Xeon).", "r²SCAN single point (10 atoms, 7×7×7 k-mesh): 23 s on 4 vCPUs (Intel Xeon).", "Together these used 2.7 vCPU-minutes."]}}